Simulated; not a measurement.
{"formula": "La3Pt4Ga2", "space_group": "C2/m", "property": "relaxed structure and formation energy", "method": {"name": "r²SCAN", "program": "our DFT code", "known_error": "On alloys and other crystals with few anions or none in our tests, it missed measured formation enthalpies by 0.05 eV per atom and volumes by 1.5% on average. Its competing phases and elements may have used any of our builds. Put on one zero, their energies agreed within 0.13 meV per atom in nine of ten, but about one magnetic run in fifty ended in another state."}, "notes": ["A learned potential took the relaxation's first steps, and DFT finished it. No distortion of lower symmetry was looked for, except any that an order of spins or orbitals brings, so the crystal may be unstable against one.", "The values with spin–orbit coupling rest on a further run, with no atom moved. All the others leave it out. In our tests on six compounds, our DFT code and VASP differed by 0.01 eV per atom on average in the coupling's effect on the formation energy.", "The hull is built from a list of measured and predicted phases of these elements, in the same method. Most of those were relaxed by a learned potential and then loosely by DFT, which in a few left the potential's cell as it was.", "In our tests the cohesive energies of 22 transition metals missed by 0.4 eV per atom on average, and a compound carries its elements' errors in proportion.", "The states at the Fermi level are averaged over about 0.1 eV.", "A label such as La1 counts that element's sites, in the structure's order.", "The formation energy is relative to double hcp La, fcc Pt and α-Ga."], "values": {"formation_energy_eV_per_atom": -1.103, "energy_above_hull_meV_per_atom": 64, "cohesive_energy_eV_per_atom": 5.57, "band_gap_eV": 0.0, "states_at_fermi_level_per_eV_per_atom": 0.58, "unenhanced_sommerfeld_coefficient_mJ_per_K2_per_mol_of_atoms": 1.36, "density_g_per_cm3": 11.06, "volume_Å3_per_atom": 22.3, "magnetic_order": "none", "formation_energy_with_spin_orbit_eV_per_atom": -1.083, "band_gap_with_spin_orbit_eV": 0.0, "states_at_fermi_level_with_spin_orbit_per_eV_per_atom": 0.56, "dimensions_of_bonding": 3, "is_polar": false, "nearest_neighbours_Å": {"Pt–Ga": 2.58, "La–Pt": 2.95}, "neighbours": {"La1": "8 Pt (4 at 3.17, 2 at 3.21 and 2 at 3.47 Å), 6 Ga (2 at 3.54 and 4 at 3.65 Å) and 4 La at 4.03 Å", "La2": "6 Pt at 2.95 to 3.19 Å, 4 Ga (1 at 3.31, 2 at 3.51 and 1 at 3.53 Å) and 5 La (1 at 3.47, 2 at 3.90 and 2 at 4.03 Å)", "Pt1": "2 Ga at 2.67 Å, 2 Pt at 2.84 and 2.90 Å and 6 La at 3.08 to 3.47 Å", "Pt2": "3 Ga (2 at 2.58 and 1 at 2.62 Å), 3 Pt (2 at 2.83 and 1 at 2.90 Å) and 4 La (1 at 2.95, 2 at 3.17 and 1 at 3.21 Å)", "Ga": "5 Pt (2 at 2.58, 1 at 2.62 and 2 at 2.67 Å) and 7 La at 3.31 to 3.65 Å [icosahedron]"}, "lowest_mixture_of_other_formulas": [{"formula": "La2Pt3Ga2", "space_group": "Cmcm", "share_of_atoms": 0.778, "formation_energy_eV_per_atom": -1.138, "structure_is_from": "Alexandria"}, {"formula": "LaPt", "space_group": "Cmcm", "share_of_atoms": 0.222, "formation_energy_eV_per_atom": -1.273, "structure_is_from": "the Materials Project"}], "energy_above_that_mixture_meV_per_atom": 64}, "structure": {"cell": {"a": 10.575, "b": 4.37, "c": 8.799, "beta": 99.23}, "sites": [["La", "2a", 0, 0, 0], ["La", "4i", 0.3833, 0, 0.6182], ["Pt", "4i", 0.0899, 0, 0.6382], ["Pt", "4i", 0.283, 0, 0.9117], ["Ga", "4i", 0.3139, 0, 0.2126]], "relaxed_in": "r²SCAN", "before_relaxation": {"source": "a calculated one from the Alexandria database", "space_group": "C2/m", "cell": {"a": 10.499, "b": 4.418, "c": 8.848, "beta": 98.34}, "sites": [["La", "2a", 0, 0, 0], ["La", "4i", 0.3812, 0, 0.6173], ["Pt", "4i", 0.0881, 0, 0.6373], ["Pt", "4i", 0.2831, 0, 0.9117], ["Ga", "4i", 0.3155, 0, 0.2143]]}}, "notes_on_the_results": {"notes": ["Another structure of this formula, one from Alexandria in space group C2/m too but with its atoms arranged differently, lies 47 meV per atom below the crystal. That structure has a formation energy of −1.150 eV per atom and 22.1 Å³ per atom, and is listed with 9 atoms in its primitive cell. On its own mesh of k-points, that structure's gap is zero in r²SCAN.", "The relaxed crystal is itself among the listed phases, one built by analogy with a form of La₃Ni₄Ga₂.", "No lower state came from starting with parallel or opposed spins."]}, "run_times": {"relaxation_and_ground_state": ["The learned potential PET-MAD, first guess at the structure, which DFT may not use (9 atoms): 13 s on 4 vCPUs (AMD EPYC).", "Our DFT code, r²SCAN single point, 3 runs (9 atoms): from 13 s (192 k-points, light settings) to 29 s (180 k-points, light settings) on 4 vCPUs, summing to 58 s.", "Our DFT code, r²SCAN single point, 9 runs: from 7 s (9 atoms, 180 k-points, spin-polarised, light settings) to 38 s (18 atoms, 96 k-points, spin-polarised, light settings) on 16 vCPUs, summing to 2.2 min.", "Our DFT code, r²SCAN relaxation (9 atoms, 200 k-points, 5 steps): 10 s on 16 vCPUs (AMD EPYC).", "Our DFT code, r²SCAN single point with band energies (9 atoms, 240 k-points, bands at 347 k-points): 23 s on 16 vCPUs (Intel Xeon).", "Our DFT code, r²SCAN single point with density of states (9 atoms, 98 k-points, 784-point k-mesh for the density of states): 15 s on 16 vCPUs (Intel Xeon).", "Our DFT code, r²SCAN+SOC single point with density of states (9 atoms, 98 k-points, 784-point k-mesh for the density of states): 31 s on 16 vCPUs (AMD EPYC).", "Together these used 60 vCPU-minutes."]}}